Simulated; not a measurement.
{"formula": "GaAlAs2", "space_group": "I-42d", "property": "self-trapping of a carrier as a small polaron", "of": {"carrier": "hole"}, "method": {"name": "r²SCAN supercell at one k-point, searched from several distortions in PBEsol, with the carrier's self-interaction avoided by taking its energy from an orbital of the distorted, neutral cell and its forces from a run with a twentieth of it", "program": "VASP 6.6.1, with our DFT code for the permittivities", "known_error": "In 34 cases in oxides and halides, of which only three were free holes, it agreed with measurement on whether a carrier traps itself."}, "notes": ["A starting distortion around a single atom was calculated for As and Ga, and for no other element.", "The remaining notes are on the crystal's structure and ground state.", "The gap in r²SCAN is typically 20 to 30% too narrow, by our tests."], "caution": "Some of these results are doubtful; see the notes after them.", "structure": {"cell": {"a": 5.672, "c": 11.349}, "sites": [["Ga", "4a", 0, 0, 0], ["Al", "4b", 0, 0, 0.5], ["As", "8d", 0.2501, 0.25, 0.125]], "relaxed_in": "r²SCAN", "starting_structure": "a calculated one from the Alexandria database"}, "values": {"trapping_energy_eV": 0.0}, "ground_state": {"method": "r²SCAN", "program": "our DFT code", "energy_above_hull_meV_per_atom": 4, "magnetic_order": "none"}, "notes_on_the_results": {"notes": ["The supercell has 48 atoms, and its images lie 10.6 Å apart. In that cell, at one mean-value k-point, away from Γ, VASP relaxed two starting distortions with PBEsol, in which none bound the hole, and then the likeliest of them with r²SCAN. In r²SCAN, at that k-point, the undistorted cell's highest filled orbital is 77% on As, 17% on Ga and 6% on Al, counting only what lies within spheres about the atoms.", "No self-trapped hole was found. From the likeliest starting structure it spread too far to count as localised in both functionals, even when the forces that it exerts on the atoms were artificially increased. So the trapping energy is given as 0. A large polaron, wider than the cell, isn't ruled out.", "Another form of this crystal is 1 meV per atom lower, so this one may be unstable to a distortion that this supercell can't hold."]}, "run_times": {"this_property": ["Our DFT code, r²SCAN single point (8 atoms, 75 k-points): 6 s on 4 vCPUs (AMD EPYC).", "Our DFT code, r²SCAN DFPT Γ-point phonons, permittivity and Born charges with their ground state (8 atoms, 75 k-points, 7×7×7 k-mesh for the density and further k-points of its own for the field's response): 45 s on 16 vCPUs (AMD EPYC)."]}}